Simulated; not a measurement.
{"formula": "Cs2AgInCl6", "space_group": "Fm-3m", "property": "refractive index and optical absorption", "method": {"name": "r²SCAN+rVV10 by independent particles, moved to HSE06's gap, without excitons, local fields, phonons or spin–orbit coupling", "program": "dft", "known_error": "In our tests on 54 crystals with direct gaps over 1.2 eV, it missed the refractive index measured below the gap by 3% on average, while Abbe numbers were about a quarter too high, and absorption near the edge was often only half the measured."}, "notes": ["The onsets share the error of HSE06's gap. In our tests on 80 compounds of Cu or Ag, HSE06 missed the measured gap by 0.35 eV on average, and was usually too narrow.", "The remaining notes are on the crystal's structure and ground state.", "r²SCAN+rVV10 puts Cu's and Ag's filled d levels too high, so such a compound's gap is typically 1 to 2 eV too narrow, and can close."], "caution": "Some of these results are doubtful; see the notes after them.", "values": {"refractive_index_at_long_wavelengths": 1.85, "electronic_permittivity": 3.41, "refractive_index_at_589_nm": 1.9, "abbe_number": null, "onset_of_direct_absorption_at_1_per_μm_eV": 3.12, "onset_above_band_gap_eV": 0.75, "onset_of_direct_absorption_at_10_per_μm_eV": 4.23, "direct_absorption_at_589_nm_per_μm": 0, "efficiency_of_an_ideal_solar_cell_0.5_μm_thick_by_direct_absorption_percent": 5.0}, "structure": {"cell": {"a": 10.423}, "sites": [["Cs", "8c", 0.25, 0.25, 0.25], ["Ag", "4a", 0, 0, 0], ["In", "4b", 0.5, 0.5, 0.5], ["Cl", "24e", 0.2576, 0, 0]], "relaxed_in": "r²SCAN+rVV10", "starting_structure": "a measured one from the Crystallography Open Database"}, "ground_state": {"method": "r²SCAN+rVV10", "program": "dft", "energy_above_hull_meV_per_atom": 0, "magnetic_order": "none"}, "notes_on_the_results": {"notes": ["Every transition is moved up by 0.83 eV, which makes the least direct gap 2.37 eV, as in HSE06. That is also its band gap.", "The transition across r²SCAN+rVV10's least direct gap, at Γ, is forbidden or nearly so: its Kane energy 2|p|²/m is under 0.01 eV. The first transition at that point whose mean Kane energy is 1 eV or more lies 1.48 eV higher.", "Direct absorption that is under 1 per μm, but can still matter in a thick piece, begins at the least direct gap of 2.37 eV.", "Up to 9 eV, the mean ε₂, smoothed, has peaks of 2.2 at 4.8 eV and 2.3 at 6.6 eV.", "The index rises by 0.0508 from 656 to 486 nm, for an Abbe number of 17.7, which doesn't count, since the crystal absorbs at or near those wavelengths.", "Sunlight (AM1.5G) offers 7.9 mA/cm² above the band gap of 2.37 eV, of which a film 500 nm thick on a mirror, with no reflection at its front, absorbs 2.6. With only the radiative loss of a perfect absorber with that gap, a film's efficiency would be 5.0%."]}, "run_times": {"this_property": ["HSE06 single point with band energies (10 atoms, 3×3×3 k-mesh, bands at 2 k-points): 17 s on 16 vCPUs (AMD EPYC).", "r²SCAN+rVV10 single point with independent-particle optics, 2 runs (10 atoms, 4×4×4 k-mesh): 17 s (1 k-point for the optics, 19 empty bands) and 2.4 min (51 empty bands) on 4 vCPUs (Intel Xeon).", "Together these used 15 vCPU-minutes."]}}